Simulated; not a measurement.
{"material": "TaB on diamond(110)", "family": "contacts to diamond", "design": {"semiconductor": "diamond", "face": "(110)", "contact": "TaB", "termination": null}, "name": "TaB on diamond(110)", "semiconductor": "diamond", "semiconductor_face": "(110)", "contact": "TaB", "contact_structure": "relaxed from COD 2310099", "contact_space_group": "Cmcm", "spin": "none, so any magnetic order is left out", "terminating_element": null, "segregated_element": null, "method": "Periodic cells of alternating semiconductor and contact, each with two interfaces and its own orientation of the contact, which takes the strain. The learned potential PET-MAD chose each cell's endings and arrangement. Our DFT code then relaxed all but the semiconductor's middle in r²SCAN (PAW, 480 eV). A barrier joins r²SCAN's Fermi level to the bulk's HSE06 band edges through the electrostatic potential in that middle, with spin–orbit coupling in the valence edge. It and the interface energy are means of the cell's two interfaces. The interface energy is against the bulk semiconductor and the strained contact, whose strain energy is the learned potential's, at the chemical potentials given, which are in the middle of any range that is left free, and against the pure element for any added atoms. That with no reservoir has each cell at the potentials that favour it least, of those that the two crystals allow. A relaxation has settled once its forces are under 0.12 eV/Å and the next step promises under 0.03 eV, or once they are under 0.35 eV/Å and two steps have gained under 0.03 eV.", "check_against_measurements": {"summary": "This method failed its comparison with measurements on such contacts. Against published hole barriers of 38 contacts on bare or terminated diamond, it was 0.62 eV off (root mean square), and 0.31 eV too high on average. The difference between two contacts or terminations was 0.66 eV off, which ties with the 0.67 eV of predicting none. Compounds and interface energies are unchecked. That comparison came before terminated faces were made to keep their order, and a rerun of most of those cases was no better. The calculated gap is 5.30 eV, against a measured 5.47 (as quoted by Baumann and Nemanich, Journal of Applied Physics 83, 2072, 1998). So these values are this method's, and aren't known to be a real contact's.", "properties": {}}, "notes": ["with one cell, the barrier is that of the arrangement found, and another search could give a different one", "every interface is clean and at 0 K; the search lets the outer 3 to 4 Å of each crystal mix, which for a reactive metal can take up most or all of the contact, as that may be only 11 Å thick", "the search is short and can miss the lowest arrangement, and the barriers have no image lowering or band bending", "the k-mesh is shifted to leave out the zone's centre, so states at a band's very edge aren't sampled; a negative barrier means that the Fermi level lies in the band, and its size is rough", "VASP supplied the band edges' small steps from the k-mesh to the true extrema, and the spin–orbit shift"], "electron_barrier_eV": 4.36, "hole_barrier_eV": 0.94, "hse06_band_gap_eV": 5.3, "interface_energy_J_per_m2": 4.58, "interface_energy_with_no_reservoir_J_per_m2": 4.58, "values_are": "means over the cells", "cells_without_a_result": 0, "barrier_standard_error_eV": 0.14, "barrier_standard_error_is": "from the 0.14 eV by which such a contact's cells usually scatter", "chemical_potentials_against_the_elements_eV": {"C": 0.0, "Ta": -0.88, "B": -0.88}, "cells": [{"contact_face": "(010)", "contact_strains_percent": [4.4, -0.4], "area_angstrom2": 53.8, "formula": "C170B30Ta30", "electron_barrier_eV": 4.36, "hole_barrier_eV": 0.94, "interface_energy_J_per_m2": 4.58, "rough_electron_barriers_at_the_semiconductors_upper_and_lower_faces_from_the_field_in_its_middle_eV": [4.41, 4.3], "k_mesh": [4, 4, 1], "largest_force_eV_per_angstrom": 0.161, "relaxation_settled": true, "thickest_mixed_layer_angstrom": 0.0, "contact_atoms": 60, "contact_atoms_over_3.6_angstrom_from_the_semiconductors": 34, "structure_from_the_learned_potential": {"lattice_angstrom": [[0.0, 7.121, 0.0], [-7.553, 0.0, 0.0], [0.483, -1.517, 31.465]], "species": ["Ta", "Ta", "Ta", "Ta", "Ta", "B", "B", "B", "B", "B", "B", "B", "B", "B", "B", "Ta", "Ta", "Ta", "Ta", "Ta", "C", "C", "C", "C", "C", "C", "C", "C", "C", "C", "C", "C", "C", "C", "C", "C", "C", "C", "C", "C", "C", "C", "C", "C", "C", "C", "C", "C", "C", "C", "C", "C", "C", "C", "C", "C", "C", "C", "C", "C", "C", "C", "C", "C", "C", "C", "C", "C", "C", "C", "C", "C", "C", "C", "C", "C", "C", "C", "C", "C", "C", "C", "C", "C", "C", "C", "C", "C", "C", "C", "C", "C", "C", "C", "C", "C", "C", "C", "C", "C", "C", "C", "C", "C", "C", "C", "C", "C", "C", "C", "C", "C", "C", "C", "C", "C", "C", "C", "C", "C", "C", "C", "C", "C", "C", "C", "C", "C", "C", "C", "C", "C", "C", "C", "C", "C", "C", "C", "C", "C", "C", "C", "C", "C", "C", "C", "C", "C", "C", "C", "C", "C", "C", "C", "C", "C", "C", "C", "C", "C", "C", "C", "C", "C", "C", "C", "C", "C", "C", "C", "C", "C", "C", "C", "C", "C", "C", "C", "C", "C", "C", "C", "C", "C", "C", "C", "C", "C", "C", "C", "Ta", "Ta", "Ta", "Ta", "Ta", "B", "B", "B", "B", "B", "B", "B", "B", "B", "B", "Ta", "Ta", "Ta", "Ta", "Ta", "Ta", "Ta", "Ta", "Ta", "Ta", "B", "B", "B", "B", "B", "B", "B", "B", "B", "B", "Ta", "Ta", "Ta", "Ta", "Ta"], "cartesian_positions_angstrom": [[-2.396, 6.726, -13.961], [-0.868, 3.862, -13.94], [-6.884, 1.016, -13.927], [-3.911, 2.449, -13.916], [-5.433, 5.311, -13.907], [-3.178, 4.602, -13.246], [-1.619, 1.714, -13.241], [-0.121, 5.999, -13.195], [-6.149, 3.171, -13.151], [-4.642, 0.326, -13.146], [-0.859, 0.302, -12.318], [-2.406, 3.134, -12.269], [-3.903, 6.026, -12.273], [-5.37, 1.747, -12.239], [-6.952, 4.568, -12.229], [-1.68, 5.323, -11.412], [-0.137, 2.365, -11.393], [-2.972, 0.943, -11.289], [-4.646, 4.009, -11.274], [-6.213, 6.742, -11.268], [-2.496, 3.369, -10.732], [-2.537, 6.218, -9.458], [-5.026, 2.652, -9.446], [-6.315, 1.809, -9.444], [-7.522, 6.168, -9.429], [-2.514, 2.658, -9.424], [-3.818, 5.378, -9.429], [-1.262, 1.801, -9.401], [-3.784, 1.784, -9.397], [-5.058, 6.217, -9.386], [-6.262, 5.395, -9.345], [-1.25, 5.385, -9.354], [-7.564, 2.629, -9.333], [-1.255, 0.861, -8.212], [-7.543, 0.006, -8.199], [-6.292, 0.874, -8.198], [-2.523, 0.011, -8.195], [-3.791, 4.451, -8.189], [-6.281, 4.415, -8.184], [-5.033, 3.55, -8.175], [-1.267, 4.445, -8.181], [-3.777, 0.89, -8.177], [-2.53, 3.583, -8.169], [-7.553, 3.581, -8.171], [-5.03, 0.025, -8.168], [-7.552, 6.23, -6.922], [-6.306, 1.781, -6.929], [-2.521, 6.228, -6.929], [-2.523, 2.672, -6.924], [-1.268, 1.768, -6.927], [-3.778, 5.346, -6.919], [-6.293, 5.346, -6.914], [-7.566, 2.668, -6.919], [-5.036, 6.236, -6.916], [-1.262, 5.344, -6.917], [-5.047, 2.668, -6.914], [-3.783, 1.785, -6.917], [-1.268, 0.886, -5.661], [-3.777, 4.452, -5.662], [-7.556, 0.005, -5.662], [-6.3, 0.894, -5.664], [-6.3, 4.448, -5.658], [-3.785, 0.898, -5.661], [-2.531, 7.122, -5.663], [-1.25, 4.451, -5.662], [0.0, 3.549, -5.657], [-5.043, 7.126, -5.659], [-5.038, 3.565, -5.657], [-2.513, 3.566, -5.662], [-6.292, 5.343, -4.402], [-1.268, 1.782, -4.402], [-6.299, 1.779, -4.403], [-7.549, 6.23, -4.404], [-1.252, 5.34, -4.406], [-3.777, 5.345, -4.401], [-7.558, 2.666, -4.397], [-5.042, 2.67, -4.403], [-3.782, 1.78, -4.398], [-2.512, 6.226, -4.403], [-5.037, 6.233, -4.405], [-2.525, 2.673, -4.406], [0.0, 0.0, -3.147], [-1.259, 4.451, -3.147], [0.0, 3.561, -3.147], [-1.259, 0.89, -3.147], [-5.036, 0.0, -3.147], [-6.294, 4.451, -3.147], [-5.036, 3.561, -3.147], [-6.294, 0.89, -3.147], [-2.518, 0.0, -3.147], [-3.777, 4.451, -3.147], [-2.518, 3.561, -3.147], [-3.777, 0.89, -3.147], [-6.294, 1.78, -1.888], [0.0, 6.231, -1.888], [-6.294, 5.341, -1.888], [0.0, 2.67, -1.888], [-3.777, 1.78, -1.888], [-5.036, 6.231, -1.888], [-3.777, 5.341, -1.888], [-5.036, 2.67, -1.888], [-1.259, 1.78, -1.888], [-2.518, 6.231, -1.888], [-1.259, 5.341, -1.888], [-2.518, 2.67, -1.888], [-5.036, 3.561, -0.629], [-6.294, 0.89, -0.629], [-5.036, 0.0, -0.629], [-6.294, 4.451, -0.629], [-2.518, 3.561, -0.629], [-3.777, 0.89, -0.629], [-2.518, 0.0, -0.629], [-3.777, 4.451, -0.629], [0.0, 3.561, -0.629], [-1.259, 0.89, -0.629], [0.0, 0.0, -0.629], [-1.259, 4.451, -0.629], [-3.777, 5.341, 0.629], [-5.036, 2.67, 0.629], [-3.777, 1.78, 0.629], [-5.036, 6.231, 0.629], [-1.259, 5.341, 0.629], [-2.518, 2.67, 0.629], [-1.259, 1.78, 0.629], [-2.518, 6.231, 0.629], [-6.294, 5.341, 0.629], [-7.553, 2.67, 0.629], [-6.294, 1.78, 0.629], [-7.553, 6.231, 0.629], [-2.518, 0.0, 1.888], [-3.777, 4.451, 1.888], [-2.518, 3.561, 1.888], [-3.777, 0.89, 1.888], [0.0, 0.0, 1.888], [-1.259, 4.451, 1.888], [0.0, 3.561, 1.888], [-1.259, 0.89, 1.888], [-5.036, 0.0, 1.888], [-6.294, 4.451, 1.888], [-5.036, 3.561, 1.888], [-6.294, 0.89, 1.888], [-1.259, 1.78, 3.147], [-2.518, 6.231, 3.147], [-1.259, 5.341, 3.147], [-2.518, 2.67, 3.147], [-6.294, 1.78, 3.147], [-7.553, 6.231, 3.147], [-6.294, 5.341, 3.147], [-7.553, 2.67, 3.147], [-3.777, 1.78, 3.147], [-5.036, 6.231, 3.147], [-3.777, 5.341, 3.147], [-5.036, 2.67, 3.147], [-3.776, 4.455, 4.412], [-1.263, 4.454, 4.397], [-7.562, 3.56, 4.405], [-3.784, 0.896, 4.396], [-7.55, -0.006, 4.4], [-1.255, 0.887, 4.404], [-5.035, 3.561, 4.395], [-6.297, 4.44, 4.405], [-2.515, 3.563, 4.404], [-2.523, 0.008, 4.413], [-6.294, 0.887, 4.404], [-5.037, -0.001, 4.41], [-0.011, 6.201, 5.651], [-2.511, 2.656, 5.65], [-1.267, 5.338, 5.662], [-5.029, 2.656, 5.651], [-0.006, 2.679, 5.669], [-3.766, 1.787, 5.666], [-1.256, 1.786, 5.672], [-6.309, 5.342, 5.681], [-2.519, 6.22, 5.681], [-3.79, 5.371, 5.695], [-6.301, 1.821, 5.678], [-5.065, 6.216, 5.679], [-5.028, 3.592, 6.823], [-3.79, 0.848, 6.841], [-6.335, 0.835, 6.838], [-7.539, 0.009, 6.87], [-1.25, 4.441, 6.883], [-3.784, 4.425, 6.886], [-2.527, 3.574, 6.908], [-1.22, 0.858, 6.91], [-5.072, 0.06, 6.91], [-6.274, 4.41, 6.928], [-0.009, 3.575, 6.942], [-2.503, 0.017, 6.944], [-2.546, 2.856, 8.214], [-6.378, 6.612, 8.754], [-0.391, 2.218, 8.765], [-2.072, 5.284, 8.776], [-4.914, 3.865, 8.885], [-3.364, 0.906, 8.9], [-5.646, 1.66, 9.715], [-7.228, 4.476, 9.724], [-2.639, 3.088, 9.753], [-1.138, 0.197, 9.758], [-4.187, 5.926, 9.803], [-0.406, 5.9, 10.632], [-6.451, 3.055, 10.643], [-4.928, 0.228, 10.682], [-3.429, 4.513, 10.728], [-1.868, 1.623, 10.732], [-7.166, 0.914, 11.396], [-1.137, 3.777, 11.402], [-5.715, 5.208, 11.415], [-4.176, 2.365, 11.427], [-2.65, 6.622, 11.448], [-3.417, 4.49, 13.237], [-4.925, 0.221, 13.24], [-0.393, 5.913, 13.234], [-6.437, 3.066, 13.23], [-1.901, 1.642, 13.231], [-5.68, 5.203, 13.95], [-7.189, 0.929, 13.946], [-2.66, 6.627, 13.952], [-1.149, 3.776, 13.945], [-4.171, 2.355, 13.954], [-4.928, 3.779, 15.007], [-6.436, 6.626, 15.002], [-1.904, 5.202, 15.0], [-0.393, 2.353, 14.998], [-3.415, 0.932, 15.006], [-7.191, 4.489, 15.712], [-1.148, 0.219, 15.714], [-4.171, 5.917, 15.719], [-2.662, 3.066, 15.721], [-5.68, 1.644, 15.723]]}, "structure_relaxed_in_r2scan": {"lattice_angstrom": [[0.0, 7.121, 0.0], [-7.553, 0.0, 0.0], [0.251, -1.699, 31.448]], "species": ["Ta", "Ta", "Ta", "Ta", "Ta", "B", "B", "B", "B", "B", "B", "B", "B", "B", "B", "Ta", "Ta", "Ta", "Ta", "Ta", "C", "C", "C", "C", "C", "C", "C", "C", "C", "C", "C", "C", "C", "C", "C", "C", "C", "C", "C", "C", "C", "C", "C", "C", "C", "C", "C", "C", "C", "C", "C", "C", "C", "C", "C", "C", "C", "C", "C", "C", "C", "C", "C", "C", "C", "C", "C", "C", "C", "C", "C", "C", "C", "C", "C", "C", "C", "C", "C", "C", "C", "C", "C", "C", "C", "C", "C", "C", "C", "C", "C", "C", "C", "C", "C", "C", "C", "C", "C", "C", "C", "C", "C", "C", "C", "C", "C", "C", "C", "C", "C", "C", "C", "C", "C", "C", "C", "C", "C", "C", "C", "C", "C", "C", "C", "C", "C", "C", "C", "C", "C", "C", "C", "C", "C", "C", "C", "C", "C", "C", "C", "C", "C", "C", "C", "C", "C", "C", "C", "C", "C", "C", "C", "C", "C", "C", "C", "C", "C", "C", "C", "C", "C", "C", "C", "C", "C", "C", "C", "C", "C", "C", "C", "C", "C", "C", "C", "C", "C", "C", "C", "C", "C", "C", "C", "C", "C", "C", "C", "C", "Ta", "Ta", "Ta", "Ta", "Ta", "B", "B", "B", "B", "B", "B", "B", "B", "B", "B", "Ta", "Ta", "Ta", "Ta", "Ta", "Ta", "Ta", "Ta", "Ta", "Ta", "B", "B", "B", "B", "B", "B", "B", "B", "B", "B", "Ta", "Ta", "Ta", "Ta", "Ta"], "cartesian_positions_angstrom": [[-2.267, 6.83, -13.948], [-0.733, 3.959, -13.916], [-6.77, 1.111, -13.936], [-3.771, 2.531, -13.909], [-5.302, 5.405, -13.902], [-3.054, 4.694, -13.231], [-1.479, 1.823, -13.191], [0.005, 6.089, -13.153], [-6.016, 3.26, -13.163], [-4.517, 0.414, -13.138], [-0.744, 0.391, -12.276], [-2.218, 3.245, -12.218], [-3.78, 6.125, -12.264], [-5.248, 1.82, -12.242], [-6.823, 4.667, -12.201], [-1.594, 5.435, -11.425], [0.098, 2.403, -11.377], [-2.867, 1.069, -11.249], [-4.497, 4.043, -11.323], [-6.148, 6.864, -11.274], [-2.559, 3.418, -10.707], [-2.545, 6.218, -9.46], [-5.021, 2.67, -9.465], [-6.295, 1.803, -9.445], [-7.523, 6.168, -9.438], [-2.502, 2.678, -9.41], [-3.816, 5.349, -9.419], [-1.268, 1.8, -9.424], [-3.787, 1.794, -9.396], [-5.057, 6.2, -9.388], [-6.282, 5.418, -9.293], [-1.25, 5.382, -9.342], [-7.572, 2.639, -9.343], [-1.264, 0.873, -8.22], [-7.55, 0.021, -8.212], [-6.295, 0.888, -8.213], [-2.523, 0.005, -8.202], [-3.786, 4.449, -8.188], [-6.287, 4.403, -8.202], [-5.033, 3.55, -8.19], [-1.267, 4.447, -8.181], [-3.777, 0.894, -8.186], [-2.525, 3.581, -8.162], [-7.557, 3.57, -8.182], [-5.034, 0.033, -8.182], [-7.556, 6.233, -6.941], [-6.301, 1.782, -6.93], [-2.518, 6.232, -6.931], [-2.523, 2.67, -6.922], [-1.262, 1.776, -6.931], [-3.777, 5.346, -6.924], [-6.294, 5.352, -6.929], [-7.559, 2.672, -6.919], [-5.035, 6.236, -6.929], [-1.261, 5.344, -6.915], [-5.039, 2.666, -6.927], [-3.782, 1.779, -6.914], [-1.26, 0.888, -5.672], [-3.78, 4.455, -5.667], [-7.554, 0.0, -5.67], [-6.298, 0.89, -5.669], [-6.293, 4.45, -5.672], [-3.779, 0.89, -5.662], [-2.52, 7.123, -5.667], [-1.26, 4.453, -5.66], [-0.001, 3.562, -5.663], [-5.039, 7.124, -5.666], [-5.035, 3.559, -5.665], [-2.52, 3.563, -5.662], [-6.293, 5.342, -4.408], [-1.262, 1.779, -4.408], [-6.297, 1.782, -4.407], [-7.553, 6.23, -4.408], [-1.26, 5.342, -4.403], [-3.778, 5.341, -4.405], [-7.557, 2.671, -4.406], [-5.036, 2.67, -4.406], [-3.777, 1.779, -4.404], [-2.518, 6.231, -4.408], [-5.036, 6.233, -4.409], [-2.52, 2.671, -4.406], [0.0, 0.0, -3.147], [-1.259, 4.451, -3.147], [0.0, 3.561, -3.147], [-1.259, 0.89, -3.147], [-5.036, 0.0, -3.147], [-6.294, 4.451, -3.147], [-5.036, 3.561, -3.147], [-6.294, 0.89, -3.147], [-2.518, 0.0, -3.147], [-3.777, 4.451, -3.147], [-2.518, 3.561, -3.147], [-3.777, 0.89, -3.147], [-6.294, 1.78, -1.888], [0.0, 6.231, -1.888], [-6.294, 5.341, -1.888], [0.0, 2.67, -1.888], [-3.777, 1.78, -1.888], [-5.036, 6.231, -1.888], [-3.777, 5.341, -1.888], [-5.036, 2.67, -1.888], [-1.259, 1.78, -1.888], [-2.518, 6.231, -1.888], [-1.259, 5.341, -1.888], [-2.518, 2.67, -1.888], [-5.036, 3.561, -0.629], [-6.294, 0.89, -0.629], [-5.036, 0.0, -0.629], [-6.294, 4.451, -0.629], [-2.518, 3.561, -0.629], [-3.777, 0.89, -0.629], [-2.518, 0.0, -0.629], [-3.777, 4.451, -0.629], [0.0, 3.561, -0.629], [-1.259, 0.89, -0.629], [0.0, 0.0, -0.629], [-1.259, 4.451, -0.629], [-3.777, 5.341, 0.629], [-5.036, 2.67, 0.629], [-3.777, 1.78, 0.629], [-5.036, 6.231, 0.629], [-1.259, 5.341, 0.629], [-2.518, 2.67, 0.629], [-1.259, 1.78, 0.629], [-2.518, 6.231, 0.629], [-6.294, 5.341, 0.629], [-7.553, 2.67, 0.629], [-6.294, 1.78, 0.629], [-7.553, 6.231, 0.629], [-2.518, 0.0, 1.888], [-3.777, 4.451, 1.888], [-2.518, 3.561, 1.888], [-3.777, 0.89, 1.888], [0.0, 0.0, 1.888], [-1.259, 4.451, 1.888], [0.0, 3.561, 1.888], [-1.259, 0.89, 1.888], [-5.036, 0.0, 1.888], [-6.294, 4.451, 1.888], [-5.036, 3.561, 1.888], [-6.294, 0.89, 1.888], [-1.259, 1.78, 3.147], [-2.518, 6.231, 3.147], [-1.259, 5.341, 3.147], [-2.518, 2.67, 3.147], [-6.294, 1.78, 3.147], [-7.553, 6.231, 3.147], [-6.294, 5.341, 3.147], [-7.553, 2.67, 3.147], [-3.777, 1.78, 3.147], [-5.036, 6.231, 3.147], [-3.777, 5.341, 3.147], [-5.036, 2.67, 3.147], [-3.774, 4.455, 4.411], [-1.255, 4.454, 4.398], [-7.553, 3.565, 4.407], [-3.774, 0.884, 4.397], [-7.55, -0.004, 4.407], [-1.255, 0.887, 4.402], [-5.032, 3.561, 4.402], [-6.291, 4.448, 4.408], [-2.512, 3.563, 4.404], [-2.514, -0.001, 4.414], [-6.295, 0.885, 4.408], [-5.037, -0.002, 4.42], [0.001, 6.2, 5.659], [-2.508, 2.651, 5.644], [-1.254, 5.338, 5.668], [-5.027, 2.663, 5.665], [-0.0, 2.682, 5.67], [-3.766, 1.783, 5.662], [-1.247, 1.784, 5.665], [-6.292, 5.342, 5.692], [-2.509, 6.224, 5.685], [-3.77, 5.358, 5.699], [-6.298, 1.831, 5.683], [-5.038, 6.21, 5.692], [-5.019, 3.598, 6.823], [-3.786, 0.85, 6.824], [-6.31, 0.816, 6.776], [-7.534, 0.032, 6.867], [-1.253, 4.439, 6.878], [-3.768, 4.435, 6.904], [-2.536, 3.556, 6.89], [-1.22, 0.885, 6.897], [-5.069, 0.066, 6.916], [-6.295, 4.43, 6.927], [-0.017, 3.565, 6.945], [-2.49, 0.014, 6.942], [-2.481, 2.819, 8.189], [-6.434, 6.499, 8.754], [-0.535, 2.198, 8.803], [-2.158, 5.174, 8.734], [-5.116, 3.838, 8.858], [-3.43, 0.809, 8.907], [-5.755, 1.574, 9.68], [-7.331, 4.423, 9.722], [-2.804, 2.998, 9.703], [-1.245, 0.117, 9.746], [-4.281, 5.852, 9.756], [-0.508, 5.827, 10.62], [-6.562, 2.982, 10.64], [-5.03, 0.153, 10.633], [-3.545, 4.42, 10.675], [-1.972, 1.548, 10.712], [-7.276, 0.837, 11.382], [-1.254, 3.711, 11.39], [-5.809, 5.13, 11.416], [-4.293, 2.284, 11.398], [-2.758, 6.534, 11.429], [-3.52, 4.417, 13.217], [-5.034, 0.141, 13.234], [-0.493, 5.838, 13.235], [-6.555, 2.984, 13.228], [-2.009, 1.566, 13.222], [-5.791, 5.123, 13.944], [-7.299, 0.853, 13.947], [-2.767, 6.554, 13.948], [-1.264, 3.697, 13.937], [-4.275, 2.28, 13.937], [-5.028, 3.691, 14.982], [-6.535, 6.542, 14.984], [-2.006, 5.111, 14.981], [-0.498, 2.264, 14.992], [-3.509, 0.846, 14.992], [-7.292, 4.402, 15.694], [-1.253, 0.127, 15.712], [-4.28, 5.828, 15.694], [-2.764, 2.978, 15.707], [-5.772, 1.56, 15.7]]}}], "run_times": ["structure search with the learned potential PET-MAD, 6 runs (120 to 242 atoms): 1,063 to 2,421 s each on 16 vCPUs (AMD EPYC, Intel Xeon).", "r²SCAN relaxation in our DFT code (230 atoms): 322 s on 16 vCPUs (AMD EPYC).", "r²SCAN single point in our DFT code (230 atoms): 356 s on 16 vCPUs (AMD EPYC)."]}